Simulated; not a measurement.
{"formula": "ScMgHfFe", "space_group": "P4mm", "property": "magnetocrystalline anisotropy and orbital moments", "method": {"name": "r²SCAN with spin–orbit coupling, in the projected form, by second variation, summed by tetrahedra", "program": "dft", "known_error": "On 20 ferromagnetic metals in our tests, given their measured structures and orders, it had the measured easy direction for 16 and the anisotropy constant within a factor of two for 10, but another order can reverse its sign. r²SCAN has no unique form for spins that can tilt. On 60 random magnets with small cells, in the DFT code but with smearing, older PAW data and coarser k-meshes, the spin–orbit part in its multicollinear form, which we trust less, differed from the projected form's by a median of 21%, and had the other sign for 6. In the projected form, second variation came within 10% of self-consistent runs for 56 of the 58 of those that had both."}, "notes": ["With so heavy an element, second variation can be a third off a self-consistent result.", "The anisotropy is for 0 K, and includes the dipolar energy. We haven't tested the orbital moments against measurements.", "The remaining notes are on the crystal's structure and ground state.", "r²SCAN puts the magnetic metals Cr, Fe and Co too low in energy beside many of their compounds, so one that has been made can seem unstable, most of all where that element is among its competing phases.", "r²SCAN can give a metal moments that are too large, or that the real one lacks, and can choose the wrong order."], "caution": "The crystal's structure or ground state is in some doubt; see the notes after the results.", "values": {"anisotropy_constant_MJ_per_m3": -0.35, "anisotropy_energy_meV_per_magnetic_atom": -0.17, "easy_plane_at_right_angles_to": "c", "direction_is_clear_of_the_k_point_error": true, "spin_magnetisation_T": 0.15, "orbital_moments_μB": {"spins along c": {"Sc": -0.003, "Hf": -0.028, "Fe": 0.036}, "spins along a": {"Sc": 0.0, "Hf": -0.022, "Fe": 0.028}}}, "structure": {"cell": {"a": 3.229, "c": 7.484}, "sites": [["Sc", "1a", 0, 0, 0], ["Mg", "1b", 0.5, 0.5, 0.3039], ["Hf", "1a", 0, 0, 0.6014], ["Fe", "1b", 0.5, 0.5, 0.7823]], "relaxed_in": "r²SCAN", "starting_structure": "a calculated one from the Alexandria database"}, "ground_state": {"method": "r²SCAN", "program": "dft", "energy_above_hull_meV_per_atom": 87, "magnetic_order": "ferromagnetic", "kind_of_order_is_decided_in_this_method": false}, "notes_on_the_results": {"notes": ["Spin–orbit coupling is added to the collinear state by second variation. In r²SCAN the spin moments within atomic spheres are Sc −0.19, Mg 0.04, Hf −0.19, Fe 1.65 μB.", "The spins lie in the plane at right angles to c. Along c they cost 0.173 meV per magnetic atom more, so K = −0.355 MJ/m³, to within about 0.157 from the k-points and how they are summed.", "In meV per magnetic atom, the energy along a less that along c is made of −0.155 from spin–orbit coupling in second variation with smearing, −0.008 from removing the smearing and −0.010 from the dipolar fields between the atoms (without a sample's shape). Half the change in each element's spin–orbit energy is Sc −0.003, Mg +0.000, Hf −0.256, Fe +0.083. That splits what two elements cause together equally between them, and would add up to the first part if second order were exact.", "Orbital moments are means over a site's atoms, projected on orthogonalised (Löwdin) atomic orbitals, in second variation, and positive where parallel to the atom's spin.", "The anisotropy field 2|K|/M would be 6.1 T, but no field, magnetic hardness or energy product is given as a value where μ₀M is under 0.2 T.", "The dipolar part is summed over the spin density of the run without spin–orbit coupling. It leaves out each atom's field on itself, taking an atom to be all the points that lie nearest to it. With touching spheres as the atoms, it would be −0.009 meV per magnetic atom, in place of −0.010.", "In its projected form, r²SCAN sees the spin density only along the direction that is being tested, so a tilt of the spins away from that direction has no exchange field.", "The finest k-mesh has 13,122 points. The directions' energies are summed on it by tetrahedra, which have no smearing but converge more slowly with the k-mesh. The density, the spin and orbital moments and the elements' shares have a Gaussian smearing of 0.1 eV. The PAW data and the cutoff, of 561 eV, are the defaults of the DFT code.", "The remaining notes are on the crystal's structure and ground state.", "The magnetic order is undecided, since the lowest states are too close to rank with confidence."]}, "run_times": {"this_property": ["r²SCAN single point (4 atoms, 486 k-points, spin-polarised): 19 s on 4 vCPUs (Intel Xeon).", "NumPy and SciPy, dipolar sum over the spin density: 2 s on 4 vCPUs (Intel Xeon).", "r²SCAN single point with force-theorem magnetic anisotropy, continued from the converged state, 2 runs (4 atoms, 486 k-points, spin-polarised): 98 s (3,888-point k-mesh for the non-self-consistent bands) and 3.3 min (13,122-point k-mesh for the non-self-consistent bands) on 4 vCPUs (Intel Xeon).", "Together these used 21 vCPU-minutes."]}}